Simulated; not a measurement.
{"formula": "Rb2CuCl4", "space_group": "Cmce", "property": "the elastic constants, and the bulk, shear and Young's moduli", "method": {"name": "small strains, starting from the crystal as relaxed in rev-vdW-DF2", "program": "VASP 6.6.1", "run_in": "rev-vdW-DF2", "as_run": ["VASP strained the relaxed crystal, in rev-vdW-DF2."], "by_quantity": ["bulk modulus: rev-vdW-DF2, Hill's mean"], "in_general": "The cell is strained slightly along each independent direction, its atoms are relaxed, and the elastic constants are read from the stresses, in the ground state's own method and magnetic order. The moduli are Hill's means for a dense polycrystal at 0 K. They say how a perfect crystal gives at first, and nothing of when it yields or breaks. Our DFT code, VASP or ABINIT gives the forces and stresses, and our own scripts fit the constants to them. Outside our DFT code they also relax the atoms, and they correct VASP's stress for its cutoff."}, "notes": ["VASP strained the relaxed crystal, in rev-vdW-DF2."], "values": {"bulk_modulus_in_GPa": 17, "shear_modulus_in_GPa": 8, "Young's_modulus_in_GPa": 21}, "structure": {"cell": {"a": 15.689, "b": 7.042, "c": 7.043}, "sites": [["Rb", "8d", 0.3605, 0, 0], ["Cu", "4a", 0, 0, 0], ["Cl", "8d", 0.1523, 0, 0], ["Cl", "8f", 0, 0.2305, 0.2306]], "relaxed_in": "rev-vdW-DF2", "starting_structure": "a measured one from the Crystallography Open Database"}, "notes_on_the_results": {"notes": ["Elastic constants in GPa (atoms relaxed under strains of about 1%, x along a and y in the plane of a and b): C₁₁ = 45.2, C₁₂ = 13.2, C₁₃ = 12.9, C₂₂ = 29.1, C₂₃ = 5.5, C₃₃ = 28.1, C₄₄ = 14.1, C₅₅ = 4.4, C₆₆ = 4.1.", "A polycrystal, by Hill's mean: bulk modulus 17.5 GPa, shear modulus 8.1 GPa, Young's modulus 21.0 GPa, Poisson's ratio 0.30."]}, "run_times": {"this_calculation": ["The learned potential PET-OMat, finite-difference Hessian to precondition DFT's relaxation, 7 runs (28 atoms): 10 to 11 s each on 4 vCPUs (AMD EPYC), summing to 72 s.", "VASP, rev-vdW-DF2 relaxation in a fixed cell for the elastic constants, 7 runs (28 atoms, 256 k-points, spin-polarised, 3 steps): 67 min to 2.1 h each on 32 vCPUs (AMD EPYC), summing to 12 h.", "VASP, rev-vdW-DF2 single point for the elastic constants (28 atoms, 256 k-points, spin-polarised): 29 min on 32 vCPUs (AMD EPYC).", "Together these used 400 vCPU-hours."]}}